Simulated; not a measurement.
{"reaction": "SiCl3(OiPr) → SiCl3(OH) + propene", "what": "Loss of an alkene from OiPr in trichloro(isopropoxy)silane, in the gas", "ligands": {"OiPr": "isopropoxo", "OH": "hydroxo"}, "about": "Each species is calculated as one uncharged molecule in vacuum, in its lowest form found, whatever its form in a real solid, liquid or vapour. Molecules are chosen to fill series, and some have never been made.", "series": ["Loss of an alkene from OiPr in MCl3(OiPr), in the gas", "Loss of an alkene from X in SiCl3X, in the gas", "Loss of an alkene from OiPr in Si(OiPr)Z3, in the gas"], "method": {"program": "The DFT code, in Gaussian basis sets, with all electrons and scalar relativity (X2C).", "structures": "Shapes, conformers and spins were searched with the learned potential OrbMol-v2. The lowest few of each spin were then relaxed in PBE0-D3(BJ), which also gave the harmonic vibrations. That used x2c-TZVPPall on C and H, and the energies' basis on other atoms.", "energies": "Single points on those structures, each with a search for lower electronic states, in x2c-TZVPPall (quadruple zeta from K on) with added diffuse functions, and with no counterpoise correction. Open shells are unrestricted, and so is a singlet where that lowers it. Each species has the spin that is lowest in ωB97M-V, which is the main method. ωB97M(2) is a double hybrid.", "CCSD(T)": "On restricted Hartree–Fock orbitals, in x2c-TZVPPall, plus MP2's change on going to x2c-QZVPPall with added diffuse functions. Hf to Hg instead have cc-pwCVTZ-PP and cc-pwCVQZ-PP, with core potentials. The valence is correlated, with any shells just under it, and the rest is frozen. It isn't extrapolated to a complete basis.", "thermal_terms": "An ideal gas at 1 bar, of rigid rotors with PBE0-D3(BJ)'s unscaled harmonic vibrations. The entropy of modes under about 100 cm⁻¹ is damped by Grimme's formula. Only one conformer counts, so entropies and free energies of floppy molecules are rough. All the methods share these terms, and the spin–orbit shift.", "charges_and_bond_orders": "Intrinsic charges and spin populations come from the DFT code's own form of intrinsic atomic orbitals, and bond orders are Wiberg–Mayer indices in similar orbitals.", "spin_orbit_coupling": "Only degenerate radicals' first-order lowering is counted, from their PBE0 orbitals, or for a free atom from the DFT code's built-in PBE atom."}, "check_against_measurements": "This kind of step is unchecked, as the check had no such case. On 16 measured enthalpies of reductive elimination (of H2, CH4, SiH4 or a halogen, mostly from groups 13 and 14), ωB97M-V is off by a mean of 11 kJ/mol (3.7%), and passes the marks that were set beforehand.", "check_of_the_search": "Of 139 random reactions that were searched again, with 2.5 times the effort and other random starts, 0 of 263 species and 2 of 32 saddles came out over 4 kJ/mol lower. The largest fall in a barrier was 41 kJ/mol (13%). The reaction enthalpies moved by a mean of 0.1 kJ/mol (0.04%). That leaves out 1 whose repeat hadn't ended.", "products_less_reactants": {"enthalpy_at_298_K_kJ_per_mol": {"ωB97M-V": 69.2, "PBE0-D3(BJ)": 76.6, "r²SCAN-D4": 71.5, "ωB97M(2)": 71.8, "CCSD(T)": 66.2}, "agreement": "The 5 values agree on its sign. They span 10 kJ/mol, or 15% of ωB97M-V's.", "its_parts_kJ_per_mol": {"ωB97M-V electronic energy": 80.8, "spin–orbit shift": 0.0, "PBE0-D3(BJ) zero-point energy": -13.9, "heating to 298 K": 2.4}, "PBE0-D3(BJ)_entropy_at_298_K_J_per_mol_K": 184, "ωB97M-V_Gibbs_energy_at_1_bar_kJ_per_mol": {"298 K": 14, "500 K": -26, "700 K": -66}, "D3(BJ)_dispersion's_part_of_PBE0's_value_kJ_per_mol": 13.4}, "barrier": {"path": "One step, in the reactant's spin, in which a hydrogen moves from the alkyl group's second carbon to the ligand's donor atom, whose bond to that group breaks. No other mechanism was searched, and one may be faster.", "search": "It's the lowest found in 16 tries with the learned potential OrbMol-v2, refined in PBE0-D3(BJ). Only the potential's own saddle, which lies close by, was followed downhill to both sides.", "check_against_measurements": "This kind of step is unchecked, as the check had no such case. A check on 9 measured activation energies (of β-hydride elimination from alkyls of B, Al and Ga, and of the decay of SiH4, Si2H6 and GeH4) missed its marks, as only 5 gave a saddle in PBE0. With ωB97M-V added for such saddles, 9 of the same cases give one, and ωB97M-V is off by a mean of 10 kJ/mol (6.3%), and most on Si2H6, whose saddle lies under its products. Its changes between like molecules are 83% off, and too few are clear for a verdict.", "from_the_separate_reactants_to_the_saddle_without_tunnelling": {"enthalpy_at_298_K_kJ_per_mol": {"ωB97M-V": 219.9, "PBE0-D3(BJ)": 215.7, "r²SCAN-D4": 201.2, "ωB97M(2)": 224.1, "CCSD(T)": 229.9}, "agreement": "The 5 values agree on its sign. They span 29 kJ/mol, or 13% of ωB97M-V's.", "its_parts_kJ_per_mol": {"ωB97M-V electronic energy": 238.4, "spin–orbit shift": 0.0, "PBE0-D3(BJ) zero-point energy": -19.4, "heating to 298 K": 0.8}, "PBE0-D3(BJ)_entropy_at_298_K_J_per_mol_K": 11, "ωB97M-V_Gibbs_energy_at_1_bar_kJ_per_mol": {"298 K": 217, "500 K": 214, "700 K": 212}, "D3(BJ)_dispersion's_part_of_PBE0's_value_kJ_per_mol": -1.0}, "saddle_in_PBE0-D3(BJ)": {"imaginary_wavenumber_cm⁻¹": 1151, "breaking": [{"bond": "C–H", "length_Å": 1.225, "order": 0.54}, {"bond": "O–C", "length_Å": 2.222, "order": 0.21}], "forming": [{"bond": "O–H", "length_Å": 1.506, "order": 0.19}], "moving_hydrogen's_intrinsic_charge_e": 0.34, "centre's_intrinsic_charge_e": 1.3, "atoms_Å": "Si 0.000 0.000 0.000; Cl 1.804 0.178 -0.976; Cl -1.470 0.265 -1.392; Cl -0.103 1.619 1.274; C 0.012 -2.325 3.168; C 1.172 -2.225 2.391; C 2.187 -1.183 2.563; O -0.091 -1.365 0.777; H -0.458 -1.773 2.181; H -0.086 -1.663 4.021; H -0.483 -3.288 3.230; H 1.381 -3.009 1.672; H 1.791 -0.302 3.065; H 2.959 -1.624 3.211; H 2.662 -0.910 1.623"}}, "rates": {"method": "Transition-state theory for this one path, with no tunnelling or recrossing. It's capped where the step or its reverse would outrun the collisions of hard spheres 5 Å across. It's the forward rate alone, in the high-pressure limit, so a small molecule at a reactor's pressure can be far slower, and a surface far faster. The rates aren't checked against measurements, and an error of 10 kJ/mol changes one 8-fold at 300 °C. The methods share their entropies, whose error can be tenfold too, and isn't in the spread.", "200 °C": {"log10_of_the_rate_per_s": {"ωB97M-V": -10.7, "PBE0-D3(BJ)": -10.3, "r²SCAN-D4": -8.6, "ωB97M(2)": -11.2, "CCSD(T)": -11.8}, "spread_across_methods_in_powers_of_ten": 3.2, "in_ωB97M-V": {"set_by": "the saddle", "ΔH_kJ_per_mol": 221, "log10_of_the_prefactor_of_exp(−ΔH/RT)_per_s": 13.6}}, "300 °C": {"log10_of_the_rate_per_s": {"ωB97M-V": -6.4, "PBE0-D3(BJ)": -6.0, "r²SCAN-D4": -4.7, "ωB97M(2)": -6.8, "CCSD(T)": -7.3}, "spread_across_methods_in_powers_of_ten": 2.6, "in_ωB97M-V": {"set_by": "the saddle", "ΔH_kJ_per_mol": 221, "log10_of_the_prefactor_of_exp(−ΔH/RT)_per_s": 13.7}}, "400 °C": {"log10_of_the_rate_per_s": {"ωB97M-V": -3.3, "PBE0-D3(BJ)": -3.0, "r²SCAN-D4": -1.9, "ωB97M(2)": -3.7, "CCSD(T)": -4.1}, "spread_across_methods_in_powers_of_ten": 2.2, "in_ωB97M-V": {"set_by": "the saddle", "ΔH_kJ_per_mol": 221, "log10_of_the_prefactor_of_exp(−ΔH/RT)_per_s": 13.8}}}, "species": [{"species": "SiCl3(OiPr)", "name": "trichloro(isopropoxy)silane", "formula": "C3H7Cl3OSi", "spin": "singlet", "starts_relaxed": {"by the learned potential": 24, "by DFT, until clearly higher": 3}, "in_PBE0-D3(BJ)": {"bonds_to_the_centre": [{"ligand": "Cl", "count": 1, "distances_Å": {"Si–Cl": 2.019}, "bond_order": 0.92, "relaxed_force_constant_N_per_m": 312, "ligand's_intrinsic_charge_e": -0.29}, {"ligand": "Cl", "count": 2, "distances_Å": {"Si–Cl": 2.036}, "bond_order": 0.88, "relaxed_force_constant_N_per_m": 288, "ligand's_intrinsic_charge_e": -0.31}, {"ligand": "OiPr", "count": 1, "distances_Å": {"Si–O": 1.604}, "bond_order": 0.81, "relaxed_force_constant_N_per_m": 538, "ligand's_intrinsic_charge_e": -0.4}], "angles_degrees": {"Cl–Si–Cl": [107, 110], "Cl–Si–O": [108, 111]}, "centre's_charge_e": {"intrinsic": 1.32, "Bader": 3.06}, "dipole_moment_D": 2.27, "highest_filled_level_eV": -8.84, "orbital_gap_eV": 8.41, "zero_point_energy_kJ_per_mol": 275.1, "entropy_at_298_K_J_per_mol_K": 432, "strongest_harmonic_infrared_bands_[cm⁻¹,km/mol]": [[598, 190], [630, 196], [1088, 341], [1138, 116], [3141, 62]], "atoms_Å": "Si 0.000 0.000 0.000; Cl -0.931 0.906 -1.546; Cl -0.196 1.131 1.682; Cl 1.992 -0.160 -0.392; C 0.220 -3.638 0.498; C -0.284 -2.398 1.197; C -1.479 -2.654 2.084; O -0.673 -1.444 0.190; H 1.075 -3.403 -0.137; H 0.528 -4.385 1.231; H -0.569 -4.064 -0.124; H 0.526 -1.967 1.798; H -1.223 -3.373 2.864; H -2.304 -3.059 1.495; H -1.813 -1.731 2.560"}}, {"species": "SiCl3(OH)", "name": "trichloro(hydroxy)silane", "formula": "HCl3OSi", "spin": "singlet", "starts_relaxed": {"by the learned potential": 24, "by DFT, until clearly higher": 3}, "in_PBE0-D3(BJ)": {"bonds_to_the_centre": [{"ligand": "Cl", "count": 2, "distances_Å": {"Si–Cl": 2.031}, "bond_order": 0.89, "relaxed_force_constant_N_per_m": 295, "ligand's_intrinsic_charge_e": -0.31}, {"ligand": "Cl", "count": 1, "distances_Å": {"Si–Cl": 2.017}, "bond_order": 0.92, "relaxed_force_constant_N_per_m": 316, "ligand's_intrinsic_charge_e": -0.29}, {"ligand": "OH", "count": 1, "distances_Å": {"Si–O": 1.616}, "bond_order": 0.81, "relaxed_force_constant_N_per_m": 520, "ligand's_intrinsic_charge_e": -0.42}], "angles_degrees": {"Cl–Si–Cl": [108, 110], "Cl–Si–O": [107, 111]}, "centre's_charge_e": {"intrinsic": 1.33, "Bader": 3.06}, "dipole_moment_D": 1.58, "highest_filled_level_eV": -9.34, "orbital_gap_eV": 8.69, "zero_point_energy_kJ_per_mol": 51.9, "entropy_at_298_K_J_per_mol_K": 352, "strongest_harmonic_infrared_bands_[cm⁻¹,km/mol]": [[287, 39], [611, 393], [828, 275], [963, 74], [3924, 135]], "atoms_Å": "Si 0.000 0.000 0.000; Cl 0.314 -1.390 -1.447; Cl -0.054 1.843 -0.818; Cl -1.779 -0.417 0.887; O 1.205 0.009 1.077; H 1.383 -0.793 1.570"}}, {"species": "propene", "name": "propene", "formula": "C3H6", "smiles": "C=CC", "spin": "singlet"}], "run_times": ["search over shapes, conformers and spins, with the learned potential OrbMol-v2, 3 runs (6 to 15 atoms): 18 to 61 s each on 4 vCPUs (AMD EPYC).", "PBE0-D3(BJ) relaxations and vibrations, in the DFT code (15 atoms): 242 s on 8 vCPUs (AMD EPYC).", "single points in four functionals, with PBE0's charges and bond orders, in the DFT code, 2 runs (15 atoms): 97 to 102 s each on 8 vCPUs (AMD EPYC).", "PBE0-D3(BJ) relaxations and vibrations, in the DFT code, 2 runs (6 to 9 atoms): 12 to 112 s each on 4 vCPUs (AMD EPYC).", "single points in four functionals, with PBE0's charges and bond orders, in the DFT code, 2 runs (6 to 9 atoms): 27 to 33 s each on 4 vCPUs (AMD EPYC).", "CCSD(T) in a triple-zeta basis, and MP2 in a quadruple-zeta one, in the DFT code, 2 runs (15 atoms): 216 to 285 s each on 16 vCPUs (AMD EPYC).", "CCSD(T) in a triple-zeta basis, and MP2 in a quadruple-zeta one, in the DFT code, 2 runs (6 to 9 atoms): 7 to 13 s each on 8 vCPUs (AMD EPYC).", "search for the saddle point, with the learned potential OrbMol-v2 (15 atoms): 216 s on 4 vCPUs (AMD EPYC).", "PBE0-D3(BJ) saddle search and vibrations, in the DFT code (15 atoms): 100 s on 8 vCPUs (AMD EPYC)."]}